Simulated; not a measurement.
{"formula": "CuGeAsTe", "space_group": "R3m", "property": "surface energy and work function", "of": {"face": "(0 1 -1 2)", "terminations": ["CuGe, with AsTe at 0.82 Å beneath it as cut", "AsTe, with CuGe at 0.82 Å beneath it as cut"]}, "method": {"name": "r²SCAN+rVV10 on a slab", "program": "dft", "known_error": "In our r²SCAN tests, work functions were 0.2 eV too low on average and up to 0.7 (37 faces of 16 crystals), and five elements' mean surface energies within 21% of measurement; compounds' are untested."}, "notes": ["The surface stress is rough: in our test on one face of a metal, it went from 0.8 to 1.9 N/m with the mesh and the thickness.", "The cut breaks 3.5 Cu–Te (2.49 Å) and 3.5 Ge–As (2.55 Å) bonds per nm², for the two new faces together.", "The slab's two sides differ, so its energy and stress are their means, and any pair of numbers is in the order of the terminations.", "The slab is bare and stoichiometric. A learned potential (PET-OMat) chose its cut and starting positions, from which r²SCAN+rVV10 relaxed it, with its middle held. A reconstruction may have been missed, and no other thickness was tried.", "The values leave out spin–orbit coupling."], "caution": "Some of these results are doubtful; see the notes after them.", "structure": {"cell": {"a": 4.093, "c": 20.027}, "sites": [["Cu", "3a", 0, 0, 0], ["Ge", "3a", 0, 0, 0.4977], ["As", "3a", 0, 0, 0.1166], ["Te", "3a", 0, 0, 0.6277]], "relaxed_in": "r²SCAN+rVV10", "starting_structure": "a calculated one from the Alexandria database", "slab": {"atoms": 20, "thickness_A": 16.7, "surface_cell": {"a": 4.09, "b": 7.08, "gamma": 90.0}}}, "values": {"mean_surface_energy_J_per_m2": 0.45, "work_function_eV": [5.13, 5.48], "mean_tensile_surface_stress_averaged_over_directions_N_per_m": 1.9, "outer_atoms_move_out_from_slab_middle_A": [{"Ge": 0.03, "Cu": -1.56}, {"As": -0.11, "Te": 0.15}]}, "ground_state": {"method": "r²SCAN+rVV10", "program": "dft", "energy_above_hull_meV_per_atom": 50, "magnetic_order": "none"}, "notes_on_the_results": {"notes": ["Relaxing forms new Cu–Cu bonds of 2.58 Å.", "It moves Cu atoms by up to 1.8 Å, so the values are of a face that has rearranged, and may no longer end as it was cut."]}, "run_times": {"this_property": ["The learned potential PET-OMat, first guess at the structure, which DFT may not use (4 atoms): 9 s on 4 vCPUs (AMD EPYC).", "The learned potential PET-OMat, screening and relaxations of candidate slabs, 3 runs (at most 112 atoms): from 25 s (1 face) to 2.1 min (12 faces) on 16 vCPUs (AMD EPYC), summing to 3.3 min.", "r²SCAN+rVV10 relaxation in a fixed cell, 2 runs (cell with vacuum, 5 steps): 15 s (8 atoms, 81 k-points) and 6.0 min (20 atoms, 54 k-points) on 4 vCPUs (Intel Xeon).", "r²SCAN+rVV10 single point, 4 runs: from 11 s (8 atoms, 196 k-points, cell with vacuum) to 6.6 min (20 atoms, 112 k-points, cell with vacuum) on 4 vCPUs, summing to 8.2 min.", "r²SCAN+rVV10 relaxation in a fixed cell (32 atoms, 30 k-points, cell with vacuum, 7 steps): 2.0 min on 16 vCPUs (AMD EPYC).", "r²SCAN+rVV10 single point, 2 runs: 44 s (8 atoms, 1,064 k-points) and 87 s (32 atoms, 56 k-points, cell with vacuum) on 16 vCPUs (AMD EPYC).", "Together these used 3.0 vCPU-hours.", "These runs were for 3 cuts of its faces together."]}}